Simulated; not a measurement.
{"formula": "Ti3FeRu4", "space_group": "P4/mmm", "property": "magnetic ground state among collinear orders", "method": {"name": "r²SCAN", "program": "dft", "known_error": "On metals of V to Ni other than oxides and halides in our tests, it told rightly whether a magnet has a net moment or is an antiferromagnet in 82 of 96, made strong magnets' net moments 14% too large on average, and gave moments to 13 of 22 that have no magnetic order. Its competing phases and elements may have used any of our builds. Put on one zero, their energies agreed within 0.13 meV per atom in nine of ten, but about one magnetic run in fifty ended in another state."}, "notes": ["The moments are spins alone, and a site's is that within a sphere whose radius is about 0.4 of its atom's shortest bond.", "A label such as Ru2 counts that element's sites, in the structure's order.", "The polarisation is averaged over about 0.1 eV.", "Moments that are too large can reverse the polarisation's sign, as they do in iron.", "r²SCAN puts the magnetic metals Cr, Fe and Co too low in energy beside many of their compounds, so one that has been made can seem unstable, most of all where that element is among its competing phases.", "In our tests r²SCAN made most magnetic metals' net moments too large, a few by over half. A weak moment can be several times too large, and even a large one may not be real."], "caution": "Some of these results are doubtful; see the notes after them.", "structure": {"cell": {"a": 3.059, "c": 12.085}, "sites": [["Ti", "1a", 0, 0, 0], ["Ti", "2g", 0, 0, 0.2562], ["Fe", "1b", 0, 0, 0.5], ["Ru", "2h", 0.5, 0.5, 0.1261], ["Ru", "2h", 0.5, 0.5, 0.3781]], "relaxed_in": "r²SCAN", "starting_structure": "a calculated one from the Alexandria database"}, "values": {"magnetic_order": "ferromagnetic", "kind_of_order_is_decided_in_this_method": false, "net_moment_μB_per_formula_unit": 4.41, "magnetisation_T": 0.45, "site_moments_μB": {"Fe": 3.42, "Ru2": 0.55}, "spin_polarisation_at_fermi_level_percent": 28, "list_of_orders": [{"order": "spins opposed in none of the Fe–Fe pairs at 3.06 Å, none at 4.33 Å and all at 12.07 Å", "energy_meV_per_magnetic_atom": -2.0}, {"order": "parallel spins", "energy_meV_per_magnetic_atom": 0}, {"order": "spins opposed in none of the Fe–Fe pairs at 3.06 Å, none at 4.33 Å and half at 12.07 Å", "energy_meV_per_magnetic_atom": 0.6}, {"order": "spins opposed in 1/4 of the Fe–Fe pairs at 3.06 Å, half at 4.33 Å and none at 12.07 Å", "energy_meV_per_magnetic_atom": 107}, {"order": "spins opposed in all of the Fe–Fe pairs at 3.06 Å, none at 4.33 Å and none at 12.07 Å", "energy_meV_per_magnetic_atom": 201}]}, "ground_state": {"method": "r²SCAN", "program": "dft", "energy_above_hull_meV_per_atom": 12}, "notes_on_the_results": {"notes": ["By their coarse meshes of k-points, the list's energies can be several meV off.", "The magnetic order is undecided, since the lowest states are too close to rank with confidence. One of them has opposed spins and no net moment, and the values are for another.", "No state is clearly lower than this one, of those found from 11 collinear starts. The list's distances and energies, per Fe, are from rougher runs with fewer k-points, on the structure relaxed from parallel spins. With the full k-points, and relaxed only where that promised a gain, the best other state lies 0.3 meV per Fe lower. That is so slight that parallel spins are shown by convention. The list leaves out further states, from +141 up."]}}